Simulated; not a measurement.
{"formula": "ZrTaSe4", "space_group": "P2/m", "property": "relaxed structure and formation energy", "method": {"name": "r²SCAN+rVV10", "program": "dft", "known_error": "On layered crystals in our tests, it missed measured formation enthalpies by 0.08 eV per atom and volumes by 1.9% on average. Its competing phases and elements may have used any of our builds. Put on one zero, their energies agreed within 0.13 meV per atom in nine of ten, but about one magnetic run in fifty ended in another state."}, "notes": ["A learned potential took the relaxation's first steps, and DFT finished it. No distortion of lower symmetry was looked for, except any that an order of spins or orbitals brings, so the crystal may be unstable against one.", "The values with spin–orbit coupling rest on a further run, with no atom moved. All the others leave it out.", "The hull is built from a list of measured and predicted phases of these elements, in the same method. Most of those were relaxed by a learned potential and then loosely by DFT, which in a few left the potential's cell as it was.", "In our tests the cohesive energies of 22 transition metals missed by 0.4 eV per atom on average, and a compound carries its elements' errors in proportion.", "The states at the Fermi level are averaged over about 0.1 eV.", "A label such as Se1 counts that element's sites, in the structure's order.", "The formation energy is relative to ω-Zr (lower in r²SCAN+rVV10 than its usual form), bcc Ta and trigonal Se.", "Our list of phases has no other structure of this formula, so none was compared."], "structure": {"cell": {"a": 6.3, "b": 3.617, "c": 6.228, "beta": 90.15}, "sites": [["Zr", "1a", 0, 0, 0], ["Ta", "1e", 0.5, 0.5, 0], ["Se", "2m", 0.3425, 0, 0.2562], ["Se", "2n", 0.1768, 0.5, 0.7394]], "relaxed_in": "r²SCAN+rVV10", "before_relaxation": {"source": "a calculated one, made by putting other elements into a structure from the Materials Project or the Crystallography Open Database and relaxing it with the learned potential PET-OMat", "space_group": "P2/m", "cell": {"a": 6.312, "b": 3.629, "c": 6.716, "beta": 90.2}, "sites": [["Zr", "1a", 0, 0, 0], ["Ta", "1e", 0.5, 0.5, 0], ["Se", "2m", 0.3428, 0, 0.2405], ["Se", "2n", 0.1765, 0.5, 0.7555]]}}, "values": {"formation_energy_eV_per_atom": -1.216, "energy_above_hull_meV_per_atom": 38, "cohesive_energy_eV_per_atom": 5.4, "band_gap_eV": 0.0, "states_at_fermi_level_per_eV_per_atom": 0.35, "unenhanced_sommerfeld_coefficient_mJ_per_K2_per_mol_of_atoms": 0.84, "density_g_per_cm3": 6.88, "volume_Å3_per_atom": 23.65, "magnetic_order": "none", "formation_energy_with_spin_orbit_eV_per_atom": -1.214, "band_gap_with_spin_orbit_eV": 0.0, "states_at_fermi_level_with_spin_orbit_per_eV_per_atom": 0.36, "dimensions_of_bonding": 2, "is_polar": false, "nearest_neighbours_Å": {"Ta–Se": 2.6, "Zr–Se": 2.67}, "neighbours": {"Zr": "6 Se (4 at 2.67 and 2 at 2.68 Å), 2 Zr at 3.62 Å and 4 Ta at 3.63 Å [ZrSe₆ octahedron, angles 85 to 95°]", "Ta": "6 Se (2 at 2.60 and 4 at 2.61 Å) [TaSe₆ octahedron, angles 85 to 95°]", "Se1": "2 Ta at 2.61 Å and 1 Zr at 2.68 Å", "Se2": "1 Ta at 2.60 Å and 2 Zr at 2.67 Å"}, "shortest_distances_of_other_pairs_Å": {"Ta–Ta": 3.62}, "lowest_mixture_of_other_formulas": [{"formula": "TaSe2", "space_group": "P6_3/mmc", "share_of_atoms": 0.5, "formation_energy_eV_per_atom": -0.938, "structure_is_from": "the Materials Project"}, {"formula": "ZrSe2", "space_group": "P-3m1", "share_of_atoms": 0.5, "formation_energy_eV_per_atom": -1.57, "structure_is_from": "the Materials Project"}], "energy_above_that_mixture_meV_per_atom": 38}, "notes_on_the_results": {"notes": ["Through its 6 Se, Zr shares edges with 2 Zr and 4 Ta. Through its 6 Se, Ta shares edges with 4 Zr and 2 Ta.", "The strongest bonds, judged by their lengths, form layers, and the shortest contact between those is Se–Se at 3.62 Å.", "No lower state came from starting with parallel or opposed spins. The first, coarse run had moments, which died in the relaxation."]}, "run_times": {"relaxation_and_ground_state": ["r²SCAN+rVV10 single point, 7 runs (6 atoms): from 11 s (60 k-points, spin-polarised) to 31 s (216 k-points, light settings) on 4 vCPUs, summing to 2.4 min.", "r²SCAN+rVV10 single point, 4 runs (12 atoms, spin-polarised, light settings): from 11 s (120 k-points) to 14 s (112 k-points) on 16 vCPUs (AMD EPYC), summing to 51 s.", "r²SCAN+rVV10 relaxation, 3 runs (6 atoms): from 14 s to 19 s (both of those: 224 k-points, spin-polarised, 7 steps) on 16 vCPUs (AMD EPYC), summing to 51 s.", "r²SCAN+rVV10 single point with band energies (6 atoms, 320 k-points, bands at 435 k-points): 12 s on 16 vCPUs (AMD EPYC).", "r²SCAN+rVV10 single point with density of states (6 atoms, 128 k-points, 1,024-point k-mesh for the density of states): 9 s on 16 vCPUs (AMD EPYC).", "r²SCAN+rVV10+SOC single point with density of states (6 atoms, 128 k-points, 1,024-point k-mesh for the density of states): 25 s on 16 vCPUs (AMD EPYC).", "Together these used 49 vCPU-minutes."]}}